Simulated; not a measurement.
{"formula": "IrPt5", "space_group": "C2/m", "property": "optical response and colour of a metal", "method": {"name": "r²SCAN", "program": "dft", "known_error": "In our tests on 21 metals, its reflectance near 633 nm missed the measured one by 4 percentage points in the median, but by 19 to 28 in copper, TiN and AuAl₂, and in an earlier test by 38 in VN."}, "notes": ["The spectrum is that of independent particles, without local fields or spin–orbit coupling. The free electrons' damping isn't calculated, but taken as 0.1 eV. The transitions between bands are smeared by 0.1 eV, and their lifetimes, which would smooth peaks and dips, are left out.", "A reflectance is a flat surface's at normal incidence, and the colour is that of its mirror reflection in daylight. They and ε are means over polarisations. The film is free-standing and has that mean ε, and the sunlight is AM1.5G. The sphere is far smaller than the wavelength, and a value for a range is a mean over photon energy.", "The lowest plasmon is taken as the first energy at which ε₁ rises through zero with an ε₂ under 2, or under 5 if that zero is sharp."], "values": {"unscreened_plasma_energy_of_free_electrons_eV": 6.39, "least_unscreened_plasma_energy_over_polarisations_eV": 5.43, "polarisation_of_plasmon_and_onset": "in the direction in which the crystal conducts best", "lowest_plasmon_eV": null, "interband_onset_eV": null, "reflectance_percent": {"450 nm": 74, "550 nm": 77, "633 nm": 79, "650 nm": 79}, "permittivity_at_633_nm": {"ε1": -26, "ε2": 24}, "interband_ε2": {"0.5 eV": 228, "0.75 eV": 90, "1 eV": 54, "1.25 eV": 40, "1.5 eV": 33, "2 eV": 23, "3 eV": 12, "5 eV": 4.4}, "plasmonic_quality_−ε1/ε2_at_633_nm": 1.1, "colour_CIELAB": {"L*": 90, "a*": 0, "b*": 3, "C*": 3}, "sunlight_absorbed_by_an_opaque_piece_percent": 19, "daylight_through_a_10_nm_film_percent": 15, "width_of_hyperbolic_range_eV": 0.0, "absorption_of_a_small_sphere_in_water_um2_per_um3": {"400 to 700 nm": 9.5, "700 to 1350 nm": 1.7}, "mean_interband_ε2_from_800_to_2500_nm": 73}, "structure": {"cell": {"a": 9.191, "b": 2.774, "c": 7.856, "beta": 115.17}, "sites": [["Ir", "2a", 0, 0, 0], ["Pt", "2c", 0, 0, 0.5], ["Pt", "4i", 0.3315, 0, 0.6715], ["Pt", "4i", 0.3374, 0, 0.163]], "relaxed_in": "r²SCAN", "starting_structure": "a calculated one from the Alexandria database"}, "ground_state": {"method": "r²SCAN", "program": "dft", "energy_above_hull_meV_per_atom": 40, "magnetic_order": "none"}, "notes_on_the_results": {"notes": ["The free electrons' plasma energy is 6.39 eV (7.1 along b, 6.5 at 41° from c and 5.4 at 16° from a). The plasmon is given for light polarised in the direction in which the crystal conducts best. That polarisation's ε₁ first rises through zero at 6.50 eV, but with an ε₂ of 3.0 that is too damped to count as a plasmon. With such a loss a zero counts only if its width is under a fifth of its energy, and this one's width is 2.30 eV. That polarisation has no plasmon up to 24 eV.", "For light polarised in the direction in which the crystal conducts best, the ε₂ of the transitions between bands is already over 1 at 0.3 eV, the lowest energy that is looked at, so no onset is given.", "At 633 nm, depending on the polarisation, the reflectance runs from 78 to 80%, a contrast of 3 points by the unrounded values.", "The absorption of a small sphere of it in water has no strong, clear peak between 0.5 and 5 eV, but rises to 120 μm² per μm³ by 5 eV. The sphere's plasmon needs ε₁ near −3.5 and a small ε₂."]}, "run_times": {"this_property": ["r²SCAN single point with independent-particle optics (6 atoms, 735 k-points, 116 bands, k·p interpolation between the k-points): 4.1 min on 4 vCPUs (Intel Xeon)."]}}